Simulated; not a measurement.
{"formula": "ThRhGa", "space_group": "P-62m", "property": "phonon-limited electrical resistivity", "method": {"name": "Harmonic phonons and their coupling to the electrons by linear response in r²SCAN, without spin–orbit coupling, and then the Boltzmann equation, whose result our own script scales to the converged plasma energy", "program": "dft", "known_error": "In our tests it gave 0.35 to 1.6 times the measured resistivities of 37 compounds, and typically 0.85 times."}, "notes": ["The mesh of phonons stands for a supercell 12 Å wide. The electrons' smearing of 0.4 eV, with which the phonons were calculated, can hide a weak charge-density wave. For the sums over the Fermi surface, the phonons and their coupling were interpolated onto a much denser mesh.", "The resistivity that is given without an axis is the inverse of the conductivity's mean over directions, the mean free path is a mean too, and the plasma energy a root mean square.", "Spin–orbit coupling is left out, which may matter with Th.", "In our tests on 20 superconductors, λ in r²SCAN was typically 1.5 times the value inferred from experiment."], "caution": "Some of these results are doubtful; see the notes after them.", "values": {"resistivity_300K_microohm_cm": 49, "resistivity_by_axis_300K_microohm_cm": {"a": 60, "c": 36}, "resistivity_rise_300K_percent_per_K": 0.35, "resistivity_77K_microohm_cm": 9.7, "resistivity_of_8nm_wire_along_best_of_three_axes_300K_microohm_cm": 48, "current_weighted_mean_free_path_300K_nm": 3.8, "drude_lifetime_300K_fs": 8.9, "electronic_thermal_conductivity_by_wiedemann_franz_300K_W_per_m_K": 15, "plasma_energy_eV": 3.3, "plasma_energy_by_axis_eV": {"a": 3.0, "c": 3.9}, "root_mean_square_fermi_speed_1e6_m_per_s": 0.39, "states_of_both_spins_at_fermi_level_per_eV_per_atom": 0.57, "electron_phonon_coupling_lambda": 0.46, "transport_electron_phonon_coupling": 0.46, "phonon_energy_below_which_half_of_the_transport_coupling_lies_meV": 12, "phonon_energy_below_which_half_of_the_resistivity_at_77K_lies_meV": 11}, "structure": {"cell": {"a": 7.183, "c": 4.092}, "sites": [["Th", "3f", 0.4154, 0, 0], ["Rh", "1a", 0, 0, 0], ["Rh", "2d", "1/3", "2/3", 0.5], ["Ga", "3g", 0.7664, 0, 0.5]], "relaxed_in": "r²SCAN", "starting_structure": "a calculated one from the Materials Project"}, "ground_state": {"method": "r²SCAN", "program": "dft", "energy_above_hull_meV_per_atom": 0, "magnetic_order": "none"}, "notes_on_the_results": {"notes": ["In μΩ cm, the resistivity is 1207 times the transport coupling, λ_tr, over the square of the plasma energy in eV, times 0.98 for how fully 300 K excites the phonons, and times 1.01 for the rest: the current favours the states that scatter least, and the bands change within kT of the Fermi level. The rise with temperature and the value at 77 K are by Ziman's formula, which at 77 K lay 10 to 80% above the full Boltzmann equation in our tests.", "The wire is a square one along c, the best of three directions at right angles, whose walls scatter every electron diffusely. Wires in other directions may differ: in our two tests on cubic metals, they gave up to 7% more in NiAl, and about twice as much in ReO₃.", "The mean free path isn't scaled to the converged plasma energy, and its convergence with the mesh for the Fermi surface wasn't checked. With an eighth of the points on the mesh for the Fermi surface, the resistivity comes out within 1%, and the wire's differs by under 1%. The full mesh's density of states is within 3% of the converged one. The phonons' own mesh wasn't refined. At q = (0, 0, 0.5) and q = (0.5, 0, 0.5) in the reciprocal axes of the cell that is given, where a distortion would double the primitive cell, the phonons are merely interpolated, so an instability there could be missed."]}, "run_times": {"this_property": ["r²SCAN single point, 2 runs (9 atoms): 12 s (96 k-points) and 22 s (588 k-points) on 4 vCPUs (AMD EPYC).", "r²SCAN relaxation (9 atoms, 243 k-points, 2 steps): 19 s on 4 vCPUs (AMD EPYC).", "r²SCAN DFPT electron–phonon coupling with its ground state, Boltzmann resistivity and Eliashberg equations (9 atoms, 324 k-points, 12-point q-mesh, 6,144-point fine k- and q-mesh): 7.1 min on 60 vCPUs (AMD EPYC).", "Together these used 7.1 vCPU-hours."]}}